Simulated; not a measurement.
{"conductor": "Cu (fcc)", "space_group": "Fm-3m (225)", "shape": "a free-standing wire along [100]", "atoms_in_the_bare_cut's_repeat": "Cu21", "nominal_diameter_nm_at_r²SCAN's_lattice": 0.92, "series": ["The wires of Cu (fcc) along [100]"], "about": "The ballistic conductance counts the channels that are open along the current, with the atoms at rest. It's the most that this perfect periodic structure could pass, with ideal contacts, and isn't a resistivity: a real line conducts far less once it's longer than a mean free path, and roughness can scatter its surface's states most.", "method": "Plane-wave PAW DFT in VASP, in r²SCAN, PBEsol and RPBE, at 450 eV, with the datasets Cu, about 11 Å of vacuum and no dipole correction. The structure is r²SCAN's, and in PBEsol and RPBE it's scaled evenly to that method's own bulk volume, without being relaxed again. The self-consistent run, which gives the work function, has a Gaussian smearing of 0.06 eV, and k-points that span 60 Å or more. In its fixed potential we took the bands and their slopes at 52 k-points in r²SCAN, on a mesh that is 3 times as fine near the Fermi level. Our own script then continued each level linearly across its cell of that mesh, found the chemical potential at 300 K, and averaged the number of open channels over the electrons' energies. The bulk's values are calculated likewise, along the same direction. The nominal diameter and cross-section are those of a cylinder that holds the conductor's atoms at the bulk's mean volume for an atom. The excess energy is at 0 K, over as much of the bulk crystal as its atoms make. 1 fΩ m² is 10⁻¹⁵ Ω m², and one quantum is 77.5 µS.", "structure_found_by": "Of the round cuts of about this diameter through the crystal, we took the one that breaks the fewest bonds for its girth, by a count of bonds and not by DFT. It keeps r²SCAN's bulk lattice along its axis, in the shortest repeat. PBEsol relaxed all its atoms, both as cut and from a shaken start with no symmetry. The shaken one ended no lower, to within 7 meV, so r²SCAN then relaxed the other. Longer repeats and other packings weren't searched, so it needn't be the lowest form, and a real wire might reconstruct or break up. r²SCAN's relaxation has 0.1 eV of smearing, and k-points that span 40 Å or more. With those it also tried a start with parallel moments and one with mixed signs. No moment of 0.1 μB stayed that lowers the cell by 3 meV, so the final runs start with no spin. r²SCAN was also searched again with its final run's settings, from parallel and mixed moments, and the lowest settled state is taken if it's over 3 meV lower, in that method alone and with no further relaxation.", "tests": "Our sums gave free electrons' exact conductance within 1% in one, two and three dimensions, but they can miscount at a node or a small gap, usually upwards, unless the mesh there is very fine. Several metals' bulk conductances are within about 1% of those that a second code, our DFT code, gave by another method, and CoSi's and CuAl2's within 3%. A finer mesh moved most tested bulks' by at most about 1%. In six wires, of Cu, Ru, Mo, NiAl, CoSi and NbAs, a cutoff of 600 eV, 5 Å more vacuum or denser k-points in the self-consistent run moved r²SCAN's conductance by at most 1.3%, its excess energy by 0.2% and its work function by 0.09 eV (2%). Two other settings matter more. ", "lab_check": "The conductance hasn't been checked against measurements. The work functions missed our check, on 24 clean faces of ten elements, in films of 1.5 nm or more, against Derry, Kern and Worth's recommended values (as arXiv:1902.07811 quotes them). On average r²SCAN's were 0.28 eV (5.9%) off, PBEsol's 0.20 eV (4.2%) and RPBE's 0.41 eV (8.7%), mostly too low, where our mark was 5%. Their changes between faces were 38 to 43% off, against a mark of 35%, though about 89% had the right sign.", "results": {"r²SCAN": {"ballistic_conductance_along": {"[100]": {"in_quanta_of_2e2_over_h": 10.3, "per_area_of_the_cross_section_per_fOhm_m2": 1.19, "the_bulk's_per_fOhm_m2": 1.11, "over_the_bulk's": 1.08, "quanta_with_the_chemical_potential_shifted_by_eV": {"-0.2": 8.96, "-0.1": 9.74, "+0.1": 10.2, "+0.2": 8.18}, "conductivity_over_the_bulk's_if_all_states_had_one_lifetime": 0.896}}, "density_of_states_at_the_chemical_potential_per_eV_and_atom_of_the_conductor": 0.385, "the_bulk's_density_of_states": 0.282, "work_function_eV": 4.22, "excess_energy_eV_per_atom": 0.595, "excess_energy_per_nominal_surface_J_m2": 1.93}, "PBEsol": {"lengths_scaled_by": 0.9966, "ballistic_conductance_along": {"[100]": {"in_quanta_of_2e2_over_h": 10.4, "per_area_of_the_cross_section_per_fOhm_m2": 1.21, "the_bulk's_per_fOhm_m2": 1.12, "over_the_bulk's": 1.08, "quanta_with_the_chemical_potential_shifted_by_eV": {"-0.2": 8.85, "-0.1": 9.69, "+0.1": 10.1, "+0.2": 8.18}, "conductivity_over_the_bulk's_if_all_states_had_one_lifetime": 0.891}}, "density_of_states_at_the_chemical_potential_per_eV_and_atom_of_the_conductor": 0.424, "the_bulk's_density_of_states": 0.295, "work_function_eV": 4.33, "excess_energy_eV_per_atom": 0.615, "excess_energy_per_nominal_surface_J_m2": 2.01}, "RPBE": {"lengths_scaled_by": 1.0272, "ballistic_conductance_along": {"[100]": {"in_quanta_of_2e2_over_h": 10.1, "per_area_of_the_cross_section_per_fOhm_m2": 1.1, "the_bulk's_per_fOhm_m2": 1.05, "over_the_bulk's": 1.05, "quanta_with_the_chemical_potential_shifted_by_eV": {"-0.2": 8.12, "-0.1": 9.71, "+0.1": 9.45, "+0.2": 8.18}, "conductivity_over_the_bulk's_if_all_states_had_one_lifetime": 0.876}}, "density_of_states_at_the_chemical_potential_per_eV_and_atom_of_the_conductor": 0.363, "the_bulk's_density_of_states": 0.309, "work_function_eV": 4.08, "excess_energy_eV_per_atom": 0.446, "excess_energy_per_nominal_surface_J_m2": 1.37}}, "agreement_on_the_conductance_per_area": {"[100]": {"range_across_methods_as_percent_of_their_mean": 10, "it_is": "above the bulk's in every method"}}, "inside_the_wire": {"about": "In r²SCAN. The shares of the conductance along [100] weigh each state by its projections on the atoms' spheres, which favour d orbitals.", "a_bond_joins_atoms_of_the_ideal_cut_within_A": 3.03, "percent_of_the_bulk's_bonds_lost": 27, "mean_change_in_a_bond's_length_percent": -1.4, "widest_distance_across_between_nuclei_A": 7.8, "percent_of_atoms_that_lost_a_bond": 76, "percent_of_the_conductance_on_those": 76}, "structure_in_r²SCAN": {"repeat_A": [[3.5756, 0.0, 0.0]], "currents'_directions": {"[100]": [1.0, 0.0, 0.0]}, "atoms_A": [["Cu", 0.0, 4.75, 8.227], ["Cu", 1.788, 5.999, 6.978], ["Cu", 1.788, 3.501, 9.476], ["Cu", 1.788, 5.999, 9.476], ["Cu", 1.788, 3.501, 6.978], ["Cu", 0.0, 7.34, 8.227], ["Cu", 0.0, 4.75, 5.648], ["Cu", 0.0, 4.75, 10.806], ["Cu", 0.0, 2.16, 8.227], ["Cu", 0.0, 7.227, 5.751], ["Cu", 0.0, 2.273, 10.703], ["Cu", 0.0, 7.227, 10.704], ["Cu", 0.0, 2.273, 5.751], ["Cu", 1.788, 5.998, 4.555], ["Cu", 1.788, 3.502, 11.9], ["Cu", 1.788, 8.431, 6.973], ["Cu", 1.788, 3.501, 4.555], ["Cu", 1.788, 5.999, 11.9], ["Cu", 1.788, 1.069, 9.482], ["Cu", 1.788, 8.43, 9.482], ["Cu", 1.788, 1.07, 6.973]]}, "run_times": ["r²SCAN relaxation of a bulk crystal, in VASP (1 atoms): 18 s on 16 vCPUs (AMD EPYC).", "r²SCAN bands of a bulk crystal, in VASP (1 atoms): 175 s on 16 vCPUs (AMD EPYC).", "PBEsol relaxation of a bulk crystal, in VASP, 2 runs (1 atoms): 5 to 10 s each on 16 vCPUs (AMD EPYC).", "PBEsol bands of a bulk crystal, in VASP (1 atoms): 83 s on 16 vCPUs (AMD EPYC).", "RPBE relaxation of a bulk crystal, in VASP, 2 runs (1 atoms): 6 to 14 s each on 16 vCPUs (AMD EPYC).", "RPBE bands of a bulk crystal, in VASP (1 atoms): 78 s on 16 vCPUs (AMD EPYC).", "PBEsol relaxation of a wire, in VASP, 2 runs (21 atoms): 357 to 493 s each on 32 vCPUs (AMD EPYC).", "r²SCAN relaxation of a wire, in VASP (21 atoms): 448 s on 32 vCPUs (AMD EPYC).", "r²SCAN single point of a wire, in VASP, 4 runs (21 atoms): 387 to 629 s each on 32 vCPUs (AMD EPYC, Intel Xeon).", "r²SCAN bands of a wire, in VASP (21 atoms): 1,153 s on 32 vCPUs (AMD EPYC).", "r²SCAN single point of a bulk crystal, in VASP (1 atoms): 35 s on 16 vCPUs (AMD EPYC).", "PBEsol bands of a wire, in VASP (21 atoms): 785 s on 32 vCPUs (AMD EPYC).", "PBEsol single point of a bulk crystal, in VASP (1 atoms): 22 s on 16 vCPUs (AMD EPYC).", "RPBE bands of a wire, in VASP (21 atoms): 857 s on 32 vCPUs (AMD EPYC).", "RPBE single point of a bulk crystal, in VASP (1 atoms): 20 s on 16 vCPUs (AMD EPYC)."]}